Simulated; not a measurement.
{"formula": "Ti5Bi2", "space_group": "C2/m", "property": "magnetic ground state among collinear orders", "method": {"name": "r²SCAN", "program": "dft", "known_error": "On metals with no moment on V to Ni or in an f shell in our tests, it told rightly whether a magnet has a net moment or is an antiferromagnet in 4 of 7, gave moments to 7 of 18 that have no magnetic order, and made weak magnets' moments several times too large. Its competing phases and elements may have used any of our builds. Put on one zero, their energies agreed within 0.13 meV per atom in nine of ten, but about one magnetic run in fifty ended in another state."}, "notes": ["The moments are spins alone, and a site's is that within a sphere whose radius is about 0.4 of its atom's shortest bond.", "A label such as Ti1 counts that element's sites, in the structure's order.", "The values with spin–orbit coupling rest on a further run, with no atom moved and the spins started along c. All the others leave it out.", "r²SCAN can give a metal moments that are too large, or that the real one lacks, and can choose the wrong order."], "caution": "Some of these results are doubtful; see the notes after them.", "values": {"magnetic_order": "antiferromagnetic", "kind_of_order_is_decided_in_this_method": true, "net_moment_μB_per_formula_unit": 0.0, "site_moments_μB": {"Ti1": [1.02, -1.02], "Ti2": [0.29, -0.29], "Ti3": [0.25, -0.25]}, "with_spin_orbit": {"sizes_of_spin_moments_μB": {"Ti": {"from": 0.25, "to": 1.02}}}, "without_it_on_the_same_k_points": {"sizes_of_spin_moments_μB": {"Ti": {"from": 0.25, "to": 1.01}}}, "list_of_orders": [{"order": "the ground state's order (spins opposed in half of the Ti1–Ti3 pairs at 2.82 Å, half of the Ti3–Ti3 pairs at 2.96 Å, all of the Ti1–Ti1 pairs at 3.76 Å and all at 7.25 Å)", "energy_meV_per_magnetic_atom": -15.5}, {"order": "spins opposed in all of the Ti1–Ti1 pairs at 3.76 Å and none at 7.25 Å (1.0 μB on only 1/3 of the Ti)", "energy_meV_per_magnetic_atom": -13.6}, {"order": "spins opposed in all of the Ti1–Ti1 pairs at 3.76 Å and half at 7.25 Å (1.0 μB on only 1/3 of the Ti)", "energy_meV_per_magnetic_atom": -10.9}, {"order": "parallel spins (0.9 μB on only 1/3 of the Ti)", "energy_meV_per_magnetic_atom": 0}]}, "structure": {"cell": {"a": 9.838, "b": 3.748, "c": 7.275, "beta": 96.22}, "sites": [["Ti", "2a", 0, 0, 0], ["Ti", "4i", 0.14, 0, 0.4242], ["Ti", "4i", 0.3004, 0, 0.867], ["Bi", "4i", 0.4151, 0, 0.2749]], "relaxed_in": "r²SCAN", "starting_structure": "a calculated one from the Alexandria database"}, "ground_state": {"method": "r²SCAN", "program": "dft", "energy_above_hull_meV_per_atom": 48}, "notes_on_the_results": {"notes": ["By their coarse meshes of k-points, the list's energies can be several meV off.", "Spins are opposed in all of the Ti1–Ti1 pairs at 3.75 Å and in half at 5.26 Å. The spins form alternating (1 1 −1) layers, 3.2 Å apart.", "This is the lowest state found from ten collinear starts. The list's distances and energies, per magnetic atom, are from rougher runs with fewer k-points, on the structure relaxed from parallel spins. With the two compared states relaxed and with the full k-points, this state lies 20 meV per magnetic atom below parallel spins. The list leaves out further states, from +1.4 up. The atoms that count as magnetic here are 1/5 of the Ti."]}}